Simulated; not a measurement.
{"material": "amorphous SiO₂/largely crystalline HfO₂ with an oxide layer of 75% Li and 25% Ga", "family": "dipole layers between amorphous silica and largely crystalline hafnia", "design": {"dopant": "Li", "codopant": "Ga", "share": 25}, "added_cations_1e14_per_cm2": {"Ga": 1.81, "Li": 5.44}, "method": "Learned potentials made this structure. NEP89 quenched the two films, and PET-MAD relaxed them, and then, with every mass set to 25 u, melted the middle of the stack at 5000 K, held it at 3200 K for 4.5 ps, cooled it to 1400 K in 9 ps and then to 100 K, and relaxed it. r²SCAN at 500 eV (PAW, Γ point, dipole correction) then relaxed it for up to 12 steps, towards 0.12 eV/Å. Atoms tagged 0 stayed where the potentials put them, and those tagged 2 moved as one body. The undoped stacks' and crystalline oxides' values were calculated beforehand in the DFT code, with the same PAW files. A threshold shift is the vacuum step of a blank, which is the same stack with a layer of HfO₂, less this stack's.", "check_against_measurements": "This method missed its check: for six elements, differences between mean shifts were 0.32 V off, where 0.25 was allowed and predicting no change gives 0.44. That supports a large change's direction, and not its size. The other quantities are unchecked. No measured shift was compared for Ga. No measured shift was compared for Li.", "limits": "There is no silicon channel, gate metal or fixed charge, and the layer was put at the interface by hand. The potentials have no explicit long-range electrostatics. PET-MAD's energies favour large dipoles more than r²SCAN's do, so it probably exaggerates differences between layers. The slab's free faces can set its gap. The melt's height is fixed by an assumed volume for each oxide, which the added thickness mostly repeats.", "note": "This is one small glass. Its step scatters from glass to glass by 0.6 to 1.2 V, depending on the layer, so only the mean of many is a prediction. A state's shares are as the DFT code divides it among the atoms, and another division would give other shares.", "zero_of_the_shifts": "The blank only adds HfO₂ to HfO₂, which should shift nothing, yet its vacuum step lies 0.26 ± 0.05 V from that of the stack with no layer, for an unknown cause. So the zero of these shifts is unsure by about that much, and those from the blank were mostly more negative than the measured ones.", "threshold_shift_of_all_cells_V": {"mean": -0.715, "standard_error": 0.075, "cells": 126, "mean_from_the_stack_with_no_layer": -0.449}, "r2SCAN": {"vacuum_step_hafnia_less_silica_eV": -1.657, "slab_gap_eV": 3.51, "highest_filled_state_shares": {"O": 0.93, "Si": 0.06, "Hf": 0.0, "Li": 0.02, "Ga": 0.0}, "lowest_empty_state_shares": {"O": 0.41, "Si": 0.0, "Hf": 0.59, "Li": 0.0, "Ga": 0.0}, "threshold_shift_V": 0.773, "largest_force_left_eV_per_angstrom": 0.089, "dopants": {"Ga": {"effective_coordination_number": 3.91, "oxygen_bond_angstrom": 1.849, "share_of_its_oxygens_on_Si": 0.14, "share_of_its_oxygens_on_Hf": 0.71}, "Li": {"effective_coordination_number": 2.74, "oxygen_bond_angstrom": 1.919, "share_of_its_oxygens_on_Si": 0.44, "share_of_its_oxygens_on_Hf": 0.61}}, "Si_O_Si_bridges": 43, "oxygens_on_one_Si": 9, "O_O_bonds": 0}, "structure_from_the_learned_potentials": {"cell_angstrom": [10.5, 10.5, 28.0], "elements": "O Si O O O O Si O O O Si O O Si O O Si Si Si O O Si O O O Si Si O Si O O O Si O O Si Si O O Si O Si O Si O O O O Si Si O O Si O O Si O O Si O O O O O O O Si O O O Si O O O Hf O O O O O Hf O O Hf O O Hf O O O Hf O O O Hf O O O Hf O Hf O O O O O O O O O O O Hf O O Hf Hf Hf O O Hf O O Hf Hf Hf Hf Hf Hf Hf O O O Hf Hf Hf O O O O O O Hf O Li Ga O O O Li O Ga O Li Li Li O Li", "tags": "01001000101100110111010010110011010010011000100000010010000101110110111111221222111211221221211221211122211212222211212222212122211111112111121211111111111111", "positions_angstrom": [[7.891, 5.193, 6.467], [9.371, 1.904, 10.471], [6.822, 0.282, 8.197], [1.609, 0.13, 8.147], [2.348, 7.227, 12.797], [0.536, 1.276, 6.026], [8.693, 3.921, 7.131], [8.406, 7.182, 8.168], [3.316, 9.22, 11.308], [0.491, 7.145, 8.061], [8.796, 4.724, 10.249], [7.834, 1.813, 10.002], [2.058, 3.404, 5.517], [9.74, 7.282, 9.107], [9.768, 6.083, 10.226], [6.815, 8.723, 10.158], [4.563, 2.6, 8.406], [2.282, 8.798, 12.493], [3.925, 9.024, 15.0], [7.416, 4.953, 10.892], [5.439, 8.671, 7.9], [9.882, 9.544, 11.373], [3.94, 5.146, 5.378], [1.858, 6.798, 5.788], [1.857, 1.513, 10.411], [4.308, 0.776, 6.077], [6.612, 7.415, 14.186], [0.77, 9.252, 12.15], [6.03, 9.64, 9.051], [7.02, 7.79, 5.994], [5.838, 9.946, 12.266], [3.936, 1.262, 11.993], [7.302, 1.797, 8.463], [9.869, 8.713, 9.946], [4.41, 7.724, 5.632], [0.564, 7.515, 6.464], [6.969, 8.855, 11.785], [9.622, 7.086, 5.836], [4.414, 2.258, 5.328], [3.052, 2.339, 11.141], [9.75, 0.676, 11.436], [1.221, 1.483, 8.95], [6.127, 2.892, 8.503], [3.434, 6.524, 6.114], [5.243, 8.19, 14.645], [3.928, 3.719, 7.451], [5.436, 10.142, 5.72], [4.317, 1.161, 7.669], [8.194, 6.815, 6.588], [3.628, 3.622, 5.862], [8.135, 2.38, 7.179], [3.036, 9.584, 13.744], [0.884, 2.815, 6.446], [3.536, 6.479, 7.724], [10.127, 1.526, 9.097], [1.424, 10.497, 6.526], [8.848, 4.271, 8.692], [2.868, 0.084, 5.789], [5.616, 8.594, 6.283], [9.715, 3.449, 10.952], [0.703, 9.109, 6.207], [6.55, 7.465, 12.524], [2.366, 3.424, 12.125], [4.955, 10.499, 9.894], [10.112, 3.799, 6.358], [3.949, 2.853, 9.89], [3.316, 5.895, 9.216], [1.507, 2.741, 7.962], [4.408, 6.193, 10.292], [8.512, 9.12, 12.145], [4.486, 10.342, 11.427], [1.999, 5.216, 9.621], [8.243, 1.762, 17.146], [9.327, 10.301, 16.154], [10.051, 0.563, 21.142], [8.303, 9.946, 20.855], [0.228, 3.176, 17.34], [6.551, 9.624, 22.667], [8.302, 7.223, 20.663], [8.298, 1.973, 20.656], [2.026, 6.495, 14.723], [5.132, 4.91, 16.6], [0.939, 4.716, 14.558], [4.8, 8.477, 22.244], [0.331, 7.593, 14.628], [2.905, 8.066, 15.835], [1.299, 8.479, 22.248], [1.299, 4.7, 20.858], [9.024, 6.375, 16.478], [4.8, 9.948, 20.853], [8.3, 3.224, 22.242], [8.117, 4.467, 17.694], [8.301, 4.698, 20.856], [1.468, 5.94, 16.776], [9.505, 8.283, 15.821], [3.051, 1.932, 22.612], [3.055, 7.183, 22.62], [7.83, 8.274, 14.758], [6.55, 5.812, 21.147], [3.13, 5.896, 19.059], [10.324, 4.822, 16.279], [3.157, 2.764, 14.995], [4.798, 4.699, 20.856], [6.547, 7.184, 22.615], [6.549, 1.932, 22.61], [2.91, 0.598, 18.881], [5.919, 3.039, 14.941], [4.796, 7.224, 20.66], [5.921, 3.127, 18.623], [4.798, 1.973, 20.656], [10.046, 1.931, 22.615], [1.3, 9.948, 20.855], [3.05, 0.563, 21.141], [1.297, 7.226, 20.666], [1.267, 0.933, 16.873], [8.241, 6.496, 18.432], [8.302, 8.476, 22.246], [2.402, 9.769, 17.291], [3.049, 9.625, 22.668], [1.296, 1.976, 20.658], [4.799, 3.224, 22.242], [10.052, 9.623, 22.671], [10.047, 7.181, 22.624], [10.065, 1.689, 15.901], [10.05, 5.814, 21.15], [1.488, 7.055, 18.483], [1.298, 3.226, 22.244], [6.552, 0.561, 21.14], [3.049, 5.814, 21.148], [7.765, 2.755, 18.751], [10.016, 0.735, 19.043], [2.944, 8.446, 18.618], [8.996, 3.58, 15.292], [7.155, 4.31, 15.719], [8.496, 10.384, 18.106], [4.615, 4.631, 18.457], [6.549, 4.372, 22.67], [6.861, 0.655, 19.003], [8.212, 8.41, 17.839], [10.128, 6.062, 19.017], [6.369, 5.978, 19.026], [10.049, 4.371, 22.672], [1.584, 2.12, 18.522], [3.048, 4.372, 22.672], [4.487, 1.461, 15.042], [1.747, 3.104, 13.899], [4.055, 10.269, 16.043], [3.676, 5.482, 14.102], [0.461, 1.868, 14.218], [3.697, 5.978, 12.172], [6.758, 5.875, 14.621], [4.367, 4.113, 15.035], [3.159, 3.246, 18.347], [1.0, 4.554, 10.94], [4.597, 7.84, 19.004], [6.19, 6.198, 10.742], [0.648, 8.592, 17.392], [4.724, 1.612, 18.766]]}, "structure_after_r2SCAN": {"cell_angstrom": [10.5, 10.5, 28.0], "elements": "O Si O O O O Si O O O Si O O Si O O Si Si Si O O Si O O O Si Si O Si O O O Si O O Si Si O O Si O Si O Si O O O O Si Si O O Si O O Si O O Si O O O O O O O Si O O O Si O O O Hf O O O O O Hf O O Hf O O Hf O O O Hf O O O Hf O O O Hf O Hf O O O O O O O O O O O Hf O O Hf Hf Hf O O Hf O O Hf Hf Hf Hf Hf Hf Hf O O O Hf Hf Hf O O O O O O Hf O Li Ga O O O Li O Ga O Li Li Li O Li", "tags": "01001000101100110111010010110011010010011000100000010010000101110110111111221222111211221221211221211122211212222211212222212122211111112111121211111111111111", "positions_angstrom": [[7.891, 5.193, 6.467], [9.369, 1.886, 10.469], [6.822, 0.282, 8.197], [1.609, 0.13, 8.147], [2.27, 7.106, 12.74], [0.536, 1.276, 6.026], [8.693, 3.921, 7.131], [8.406, 7.182, 8.168], [3.278, 9.137, 11.299], [0.491, 7.145, 8.061], [8.815, 4.706, 10.254], [7.834, 1.818, 9.999], [2.058, 3.404, 5.517], [9.74, 7.282, 9.107], [9.765, 6.078, 10.221], [6.841, 8.734, 10.137], [4.563, 2.6, 8.406], [2.228, 8.686, 12.462], [3.812, 8.769, 14.96], [7.453, 4.884, 10.948], [5.439, 8.671, 7.9], [9.844, 9.506, 11.376], [3.94, 5.146, 5.378], [1.858, 6.798, 5.788], [1.866, 1.435, 10.4], [4.308, 0.776, 6.077], [6.481, 7.177, 14.07], [0.724, 9.186, 12.153], [6.03, 9.64, 9.051], [7.02, 7.79, 5.994], [5.794, 9.837, 12.276], [3.917, 1.174, 11.998], [7.302, 1.797, 8.463], [9.844, 8.708, 9.937], [4.41, 7.724, 5.632], [0.564, 7.515, 6.464], [6.943, 8.78, 11.766], [9.622, 7.086, 5.836], [4.414, 2.258, 5.328], [3.055, 2.255, 11.133], [9.718, 0.635, 11.422], [1.221, 1.483, 8.95], [6.127, 2.892, 8.503], [3.434, 6.524, 6.114], [5.099, 7.918, 14.543], [3.928, 3.719, 7.451], [5.436, 10.142, 5.72], [4.317, 1.161, 7.669], [8.194, 6.815, 6.588], [3.628, 3.622, 5.862], [8.135, 2.38, 7.179], [2.952, 9.44, 13.742], [0.884, 2.815, 6.446], [3.536, 6.479, 7.724], [10.128, 1.521, 9.095], [1.424, 10.497, 6.526], [8.848, 4.271, 8.692], [2.868, 0.084, 5.789], [5.616, 8.594, 6.283], [9.746, 3.425, 10.94], [0.703, 9.109, 6.207], [6.503, 7.348, 12.417], [2.319, 3.311, 12.11], [4.93, 10.452, 9.901], [10.112, 3.799, 6.358], [3.95, 2.809, 9.9], [3.313, 5.886, 9.208], [1.507, 2.741, 7.962], [4.408, 6.16, 10.29], [8.478, 9.065, 12.156], [4.454, 10.251, 11.426], [2.005, 5.195, 9.627], [8.052, 1.408, 17.02], [9.191, 9.962, 16.045], [9.843, 0.176, 21.036], [8.096, 9.559, 20.749], [0.049, 2.851, 17.254], [6.344, 9.237, 22.561], [8.094, 6.836, 20.557], [8.091, 1.586, 20.55], [1.878, 6.233, 14.606], [4.993, 4.609, 16.497], [0.795, 4.445, 14.442], [4.593, 8.09, 22.138], [0.156, 7.28, 14.511], [2.75, 7.792, 15.72], [1.092, 8.092, 22.142], [1.092, 4.313, 20.752], [8.842, 6.006, 16.349], [4.592, 9.56, 20.746], [8.092, 2.837, 22.136], [7.886, 4.111, 17.577], [8.094, 4.311, 20.749], [1.321, 5.638, 16.654], [9.357, 7.941, 15.74], [2.844, 1.544, 22.505], [2.848, 6.796, 22.514], [7.683, 8.012, 14.694], [6.343, 5.425, 21.04], [2.932, 5.516, 18.95], [10.188, 4.497, 16.163], [3.032, 2.513, 14.923], [4.591, 4.312, 20.75], [6.34, 6.797, 22.509], [6.342, 1.545, 22.503], [2.701, 0.238, 18.808], [5.791, 2.783, 14.797], [4.589, 6.837, 20.554], [5.723, 2.761, 18.532], [4.591, 1.586, 20.549], [9.839, 1.543, 22.508], [1.092, 9.561, 20.749], [2.842, 0.176, 21.034], [1.09, 6.839, 20.559], [1.093, 0.592, 16.784], [8.046, 6.126, 18.322], [8.094, 8.089, 22.14], [2.228, 9.426, 17.218], [2.842, 9.238, 22.562], [1.089, 1.588, 20.552], [4.591, 2.837, 22.135], [9.844, 9.236, 22.565], [9.84, 6.794, 22.518], [9.902, 1.362, 15.797], [9.842, 5.427, 21.043], [1.306, 6.699, 18.391], [1.091, 2.839, 22.138], [6.345, 0.174, 21.034], [2.842, 5.427, 21.042], [7.564, 2.382, 18.63], [9.798, 0.361, 18.934], [2.765, 8.076, 18.521], [8.854, 3.261, 15.188], [7.026, 4.05, 15.563], [8.296, 10.027, 17.968], [4.438, 4.271, 18.334], [6.342, 3.985, 22.563], [6.67, 0.291, 18.891], [8.049, 8.041, 17.731], [9.932, 5.683, 18.899], [6.166, 5.618, 18.924], [9.842, 3.984, 22.565], [1.398, 1.771, 18.423], [2.841, 3.985, 22.565], [4.36, 1.196, 14.996], [1.622, 2.846, 13.823], [3.953, 9.958, 16.06], [3.538, 5.249, 14.003], [0.357, 1.592, 14.152], [3.586, 5.84, 12.095], [6.591, 5.619, 14.45], [4.242, 3.863, 14.902], [2.978, 2.879, 18.227], [1.016, 4.495, 10.944], [4.416, 7.416, 18.878], [6.156, 6.046, 10.829], [0.476, 8.239, 17.301], [4.516, 1.259, 18.659]]}, "run_times": ["melt and quench of 2 cells with the learned potential PET-MAD, 64 runs (158 atoms): 2,067 to 6,569 s each on 4 vCPUs (AMD EPYC, Intel Xeon).", "r²SCAN relaxation, 126 runs (158 atoms): 96 to 869 s each on 16 vCPUs (AMD EPYC, Intel Xeon).", "HSE06 single point, 4 runs (158 atoms): 362 to 880 s each on 16 vCPUs (AMD EPYC, Intel Xeon)."]}